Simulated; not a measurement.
{"material": "amorphous In₈₄Si₁₆ oxide", "family": "amorphous oxide semiconductors", "design": {"base": "In", "second": "Si", "second_percent": 16, "third": null, "third_percent": 0, "fourth": null, "fourth_percent": 0}, "nominal_atomic_percent": {"In": 32.56, "O": 61.24, "Si": 6.2}, "method": "One cell of this glass, which learned potentials quenched from the melt and DFT then relaxed. One cell's values scatter about the glass's. Springs kept the hot anions from pairing. So fast a quench leaves more disorder than a real glass has, and the composition may really crystallise or unmix. VASP then calculated the cells in r²SCAN+rVV10 at one k-point, without spin. A cell counts as relaxed if no force is over 0.15 eV/Å. A learned potential proposes how the ions follow a strain or a field, and directions in which it slides are pinned. That can leave one cell's modulus a fifth too high. The moduli are Voigt's averages, an upper bound. Neighbours are counted within 1.32 times the cation's usual distance to its three nearest anions, and their means are over the cations. The mean bond length averages each kind of bond's median. The formation energy is from the elements' crystals and molecules, whose runs had their own cutoff and k-meshes, with no correction. The electrons' responses are plain r²SCAN's. ε∞ is from our DFT code, by perturbation theory on a 3×3×3 mesh, with the cells as VASP had relaxed them. The ions' part of κ is VASP's, with Born charges from a finite field at one k-point. The spectrum is VASP's, of independent electrons on a 3×3×3 mesh, with the empty bands raised by HSE06's shift. Tauc's line is fitted where α is 30,000 to 200,000 per cm, and no gap is given where it ends well below the cells' lowest transitions. The index is at 633 nm, from our DFT code's ε∞, with that spectrum's dispersion.", "check_against_measurements": {"summary": "Against measurements on dense films and bulk glasses of oxides and oxynitrides, this method's mean error, and its root-mean-square error in a change, were: density 1% low and 5% (45 cases); Young's modulus 18% low and 21% (29 cases); index 1% high and 3% (34 cases); dielectric constant κ 3% low and 37% (76 cases); Tauc gap 13% low and 23% (31 cases, and 1 with no value). Over amorphous materials of all sorts, they were 1% high and 2% for 50 bond lengths, and 1% high and 13% for 53 coordination numbers. No formation energy or thermal conductivity was compared. Those cases had ε∞ from VASP's finite field at one k-point, so the index and κ with our DFT code's ε∞ haven't been compared with measurements.", "properties": {"density": {"bar": "met", "least_change_taken_as_resolved": "12%"}, "Young's modulus": {"bar": "missed, with an error in a change of 21% (23% among films), against a bar of 11% and 64% for predicting no change", "least_change_taken_as_resolved": "26%"}, "refractive index": {"bar": "missed, with an error in a change of 4.1% among films, against a bar of 3.5% and 19% for predicting no change", "least_change_taken_as_resolved": "7%"}, "dielectric constant κ": {"bar": "missed, with an error in a change of 37% (45% among films), against a bar of 15% and 90% for predicting no change", "least_change_taken_as_resolved": "57%"}, "mean bond length": {"bar": "missed, with an error in a change of 2.7% among films, against a bar of 2% and 22% for predicting no change", "least_change_taken_as_resolved": "4%"}, "mean coordination number": {"bar": "missed, with an error in a change of 13% (15% among films), against a bar of 10% and 69% for predicting no change", "least_change_taken_as_resolved": "17%"}}}, "atoms_in_the_cell": {"In": 32, "O": 60, "Si": 6}, "density_g_per_cm3": 6.343, "youngs_modulus_gpa": 105.467, "mean_coordination": 5.342, "mean_bond_length_angstrom": 2.102, "formation_energy_ev_per_atom": -1.993, "static_dielectric_constant": 14.942, "refractive_index": 2.088, "bulk_modulus_gpa": 108.594, "shear_modulus_gpa": 39.408, "electronic_dielectric_constant": 4.143, "hse06_gap_between_levels_at_gamma_ev": 2.498, "failures": [], "structure_from_the_learned_potential": {"cubic_cell_side_angstrom": 10.83, "positions_angstrom": {"In": [[0.368, 9.546, 6.745], [7.393, 10.801, 2.405], [4.911, 5.292, 9.573], [4.324, 1.523, 0.973], [5.3, 4.814, 1.797], [8.48, 3.887, 3.754], [10.601, 8.017, 0.126], [9.475, 5.085, 0.388], [7.527, 7.745, 9.524], [3.401, 4.057, 6.724], [2.903, 6.93, 1.837], [2.33, 7.008, 5.287], [6.535, 3.594, 6.672], [8.968, 1.383, 5.88], [2.34, 9.83, 2.018], [7.716, 7.249, 2.273], [4.677, 7.819, 7.358], [1.905, 1.297, 4.283], [5.263, 1.912, 4.063], [5.075, 8.76, 0.551], [8.768, 6.653, 6.255], [9.597, 10.796, 9.394], [2.461, 4.072, 3.293], [0.282, 4.386, 5.801], [1.466, 6.539, 8.686], [2.265, 9.578, 9.511], [5.619, 5.828, 4.664], [5.045, 9.116, 4.332], [7.388, 2.551, 0.096], [10.688, 7.168, 3.65], [1.328, 2.028, 9.125], [10.5, 1.894, 1.437]], "O": [[4.243, 3.099, 2.549], [6.953, 5.169, 2.977], [2.214, 10.463, 7.494], [10.761, 6.18, 10.028], [3.649, 0.873, 5.525], [8.981, 3.497, 1.703], [1.715, 5.463, 6.936], [10.812, 3.053, 7.969], [6.037, 6.698, 8.551], [4.926, 3.654, 5.237], [8.256, 2.713, 7.469], [3.228, 7.784, 8.829], [8.676, 3.878, 9.669], [9.6, 5.121, 7.396], [4.123, 8.668, 2.4], [0.376, 10.589, 2.061], [0.375, 10.683, 4.719], [9.167, 0.741, 3.152], [7.269, 2.479, 4.879], [2.888, 2.627, 10.751], [4.132, 6.124, 6.154], [9.496, 8.933, 3.365], [7.69, 6.381, 0.276], [5.876, 9.271, 9.508], [8.981, 9.049, 10.28], [6.341, 1.658, 1.791], [7.099, 5.47, 6.051], [3.31, 0.642, 2.808], [4.711, 0.216, 7.909], [6.015, 1.132, 10.029], [6.018, 0.006, 3.947], [10.141, 0.348, 7.453], [2.66, 4.946, 9.627], [1.249, 5.556, 4.2], [2.839, 2.132, 7.721], [8.981, 1.171, 0.138], [6.07, 9.035, 6.381], [3.983, 5.734, 3.257], [3.507, 8.661, 5.659], [8.353, 8.303, 7.47], [1.1, 2.516, 2.759], [0.536, 3.45, 10.744], [9.82, 6.784, 1.762], [0.559, 8.538, 8.699], [2.174, 4.98, 1.365], [1.785, 8.332, 0.523], [3.643, 10.375, 0.178], [8.344, 10.265, 5.616], [0.162, 7.709, 5.814], [6.961, 9.053, 1.422], [9.401, 5.723, 4.506], [1.734, 8.029, 3.268], [5.019, 3.895, 8.036], [0.8, 0.303, 10.068], [2.073, 3.21, 5.241], [4.656, 6.588, 0.548], [7.354, 10.702, 8.042], [6.504, 7.631, 3.968], [9.967, 2.924, 4.933], [5.753, 3.878, 0.058]], "Si": [[5.949, 10.815, 8.929], [7.524, 9.583, 6.79], [3.379, 0.709, 7.109], [10.253, 10.35, 3.384], [2.072, 4.046, 0.047], [9.351, 3.715, 8.197]]}}, "structure_relaxed_by_dft": {"cubic_cell_side_angstrom": 10.793, "positions_angstrom": {"In": [[0.357, 9.505, 6.704], [7.396, 10.72, 2.435], [4.915, 5.241, 9.536], [4.345, 1.55, 0.923], [5.171, 4.809, 1.789], [8.397, 3.948, 3.756], [10.562, 8.026, 0.08], [9.479, 5.091, 0.384], [7.532, 7.668, 9.517], [3.445, 4.02, 6.721], [2.863, 6.924, 1.814], [2.356, 6.907, 5.22], [6.54, 3.508, 6.638], [8.965, 1.381, 5.793], [2.361, 9.833, 1.973], [7.745, 7.146, 2.408], [4.675, 7.795, 7.354], [1.961, 1.262, 4.275], [5.272, 1.898, 3.989], [5.114, 8.711, 0.587], [8.738, 6.659, 6.141], [9.533, 0.009, 9.322], [2.368, 4.064, 3.288], [0.364, 4.262, 5.923], [1.474, 6.539, 8.638], [2.278, 9.558, 9.48], [5.584, 5.768, 4.668], [4.984, 9.103, 4.342], [7.381, 2.584, 0.164], [10.658, 7.186, 3.608], [1.319, 1.993, 9.075], [10.455, 1.905, 1.432]], "O": [[4.162, 3.101, 2.524], [6.802, 5.091, 2.954], [2.223, 10.427, 7.479], [10.679, 6.187, 9.896], [3.692, 0.831, 5.514], [8.932, 3.511, 1.705], [1.773, 5.448, 6.914], [0.022, 3.12, 7.948], [6.037, 6.645, 8.528], [4.92, 3.611, 5.208], [8.275, 2.665, 7.445], [3.238, 7.759, 8.827], [8.625, 3.911, 9.619], [9.56, 5.114, 7.29], [4.102, 8.642, 2.389], [0.4, 10.568, 2.045], [0.393, 10.648, 4.708], [9.161, 0.785, 3.17], [7.263, 2.432, 4.847], [2.839, 2.597, 10.694], [4.157, 6.076, 6.185], [9.445, 8.946, 3.312], [7.663, 6.342, 0.343], [5.878, 9.219, 9.496], [8.939, 9.047, 10.199], [6.329, 1.643, 1.846], [7.15, 5.338, 5.961], [3.366, 0.633, 2.814], [4.719, 0.232, 7.925], [6.03, 1.118, 10.047], [6.036, 10.778, 3.979], [10.171, 0.412, 7.402], [2.656, 4.925, 9.575], [1.073, 5.487, 4.237], [2.843, 2.125, 7.689], [8.952, 1.187, 0.137], [6.029, 9.054, 6.392], [3.83, 5.746, 3.34], [3.454, 8.597, 5.668], [8.3, 8.241, 7.45], [1.101, 2.464, 2.759], [0.498, 3.463, 10.712], [9.901, 6.79, 1.681], [0.571, 8.534, 8.642], [2.159, 4.963, 1.347], [1.782, 8.32, 0.507], [3.66, 10.359, 0.172], [8.37, 10.201, 5.621], [0.074, 7.656, 5.788], [6.984, 8.955, 1.482], [8.987, 6.054, 4.138], [1.744, 8.007, 3.284], [5.057, 3.816, 8.032], [0.781, 0.295, 10.049], [2.098, 3.164, 5.242], [4.613, 6.545, 0.549], [7.364, 10.671, 8.042], [6.396, 7.588, 4.0], [9.894, 3.027, 4.913], [5.672, 3.804, 0.08]], "Si": [[5.958, 10.77, 8.937], [7.509, 9.543, 6.785], [3.399, 0.697, 7.095], [10.237, 10.341, 3.364], [2.046, 4.033, 0.024], [9.31, 3.734, 8.155]]}}, "run_times": ["r²SCAN response to a field in our DFT code, 4 runs (98 atoms): 25 to 30 s each on one H100."]}